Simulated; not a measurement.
{"formula": "Ag2MgSiSe3S", "space_group": "Cm", "property": "point defect", "of": {"defect": "Al on Mg's site"}, "method": {"name": "HSE06 supercell at one k-point, with the atoms held where r²SCAN left them after a search in PBEsol, and corrected for its size", "program": "VASP 6.6.1, with our DFT code for the band gap and the permittivities, and pydefect 0.10.1 for the correction", "known_error": "Twenty donors' levels were 0.13 eV from measured ones on average, but the eight deeper than 0.1 eV were 0.3 off and the worst 1.2."}, "notes": ["Charges from +1 to −1 were calculated, in a supercell of 48 atoms whose images lie 10.8 Å apart. There, at one mean-value k-point, away from Γ, VASP relaxed ten defect structures with PBEsol, and then, with r²SCAN, the best at each charge that the defect held. A relaxation stops, often at its first step in the second functional, once it is predicted to gain under 4 meV more in the first or 8 meV in the second, and that gain is counted. One that runs out of steps may have up to 50 meV left. The size correction (after Kumagai and Oba) uses a static permittivity of 8.3 to 8.6 by axis.", "Only the nearest neighbours are listed, so longer bonds may be left out.", "The remaining notes are on the crystal's structure and ground state.", "r²SCAN puts Cu's and Ag's filled d levels too high, so such a compound's gap is typically 0.6 to 1.1 eV too narrow, and can close."], "caution": "Some of these results are doubtful; see the notes after them.", "values": {"host_band_gap_eV": 1.9, "stable_charges": [1, 0], "further_charges_may_be_stable": true, "transition_levels": [{"charges": "+1/0", "above_valence_band_eV": null, "below_conduction_band_eV": null}]}, "structure": {"cell": {"a": 7.998, "b": 8.095, "c": 7.183, "beta": 123.52}, "sites": [["Ag", "4b", 0, 0.2327, 0], ["Mg", "2a", 0.4898, 0, 0.482], ["Si", "2a", 1.0006, 0, 0.4858], ["Se", "2a", 0.6573, 0, 0.2548], ["Se", "4b", 0.1082, 0.2273, 0.7121], ["S", "2a", 0.1167, 0, 0.2787]], "relaxed_in": "r²SCAN", "starting_structure": "a calculated one from the Open Quantum Materials Database"}, "ground_state": {"method": "r²SCAN", "program": "our DFT code", "energy_above_hull_meV_per_atom": 54, "magnetic_order": "none"}, "notes_on_the_results": {"notes": ["VASP then ran HSE06 on four of the defect's structures and on the perfect cell, with the atoms held. Those are the states that were stable in r²SCAN or might become so, and the hybrid hasn't tested any other charge. The valence-band top is the perfect cell's highest level, moved by r²SCAN's step from its k-point to the true top, and the gap of 1.9 eV is HSE06's by our DFT code.", "As the Fermi level rises through the gap, the defect's charge goes from +1 to 0. (+1/0) isn't settled: at a charge of 0, the search for a trapped electron found only one that has at most a quarter of its orbital on any one atom, and whose depth this method can't give. It isn't known whether the defect can turn negative.", "Counting from the valence-band top, the study from r²SCAN's energies, in the same gap, has (+1/0) not settled.", "At a charge of +1, it has 1 S at 2.33 Å and 3 Se at 2.46 Å, where Mg had 1 S at 2.49 Å and 3 Se at 2.61 Å.", "These further numbers aren't settled. Another state at a charge of 0 isn't counted, since a carrier has a wide orbital, which in so small a cell gains too much by exchange with itself. If it is counted, then by HSE06's own states, at +1, 0 and −1, (+1/0) lies 0.17 eV inside the conduction band. The energy of an electron in a wide orbital depends on the cell. At its one k-point, the perfect crystal's lowest empty level lies 0.89 eV above the conduction-band bottom, and the electron gains up to 0.11 eV by exchange with itself."]}, "run_times": {"this_property": ["Our DFT code, r²SCAN single point (8 atoms, 60 k-points): 12 s on 4 vCPUs (AMD EPYC).", "Our DFT code, HSE06 single point with band energies (8 atoms, 75 k-points, bands at 1 k-point): 1.7 min on 16 vCPUs (AMD EPYC).", "Our DFT code, r²SCAN single point with band energies (8 atoms, 100 k-points, bands at 4 k-points): 18 s on 4 vCPUs (AMD EPYC).", "Our DFT code, r²SCAN DFPT Γ-point phonons, permittivity and Born charges with their ground state (8 atoms, 128 k-points, further k-points of its own for the field's response): 88 s on 16 vCPUs (AMD EPYC).", "pydefect, finite-size charge corrections, 17 runs: 2 to 4 s each on 4 vCPUs, summing to 49 s.", "Its runs, timed or not, include those on the perfect crystal, and the semilocal search for the defect's structures."]}}